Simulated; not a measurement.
{"formula": "MgPdF6", "space_group": "P-31c", "property": "lattice thermal conductivity", "of": {"temperature_K": 300}, "method": {"name": "the phonons' Boltzmann equation with three-phonon, four-phonon and isotope scattering, and wave-like tunnelling between branches, on forces from r²SCAN", "program": "The DFT code, phono3py 4.13 and FourPhonon 1.3, with our own scripts for the force constants", "known_error": "In our test of r²SCAN near 300 K on 44 crystals that are bonded in three dimensions, it lay typically 13% above single crystals' measured values and 50% above polycrystals', and one in ten was off by a factor of 2."}, "notes": ["The crystal is taken as perfectly ordered, and any mixing of its elements on one kind of site, as in a solid solution, would usually lower the conductivity, and greatly if their masses differ widely.", "The conductivity is a mean over directions, for the perfect lattice as it is at 0 K, whether or not that survives to this temperature.", "The force constants were fitted to the forces in 84 randomly displaced supercells, with Born charges found by perturbation theory with r²SCAN.", "The strongest bonds set the cubic forces' share, which says little of a loosely held atom.", "The carriers' medians are weighted by the heat that each mode carries, and that of the free path needn't be the product of the other two. These medians follow whichever modes still carry the heat, so more scattering can raise them.", "Branches are counted from the lowest at each wavevector.", "The phonons' mesh has 405 wavevectors, and a listed mode's share of the heat is that of all its equivalent wavevectors together. The modes nearest Γ also stand for the longer waves that the mesh misses, so their shares, and those of the lowest frequencies, depend on the mesh.", "Tunnelling between branches is in the conductivity, and is left out of the shares of the heat and of the medians.", "Wavevectors q are in the reciprocal axes of the conventional cell.", "The remaining notes are on the crystal's structure and ground state.", "In our tests on compounds of Rh, Ir, Pd, Pt or Au with oxygen or a halogen, the gap in r²SCAN was typically 30 to 50% narrower than HSE06's, which may itself be too wide."], "caution": "The crystal's structure or ground state is in some doubt; see the notes after the results.", "values": {"conductivity_W_per_m_K": 7.6, "conductivity_by_axis_W_per_m_K": {"a": 6.7, "b": 6.7, "c": 9.4}, "isotopically_pure_conductivity_W_per_m_K": 7.6, "conductivity_in_100_nm_grains_W_per_m_K": 5.4, "conductivity_by_axis_within_one_100_nm_grain_W_per_m_K": {"a": 4.6, "b": 4.6, "c": 7.0}, "frequency_below_which_heat_is_carried_in_100_nm_grains_cm-1": {"50%": 77, "90%": 231}, "percent_of_heat_by_the_lowest_three_branches_in_100_nm_grains": 61, "lattice_thermal_diffusivity_mm2_per_s": 2.7, "isochoric_heat_capacity_MJ_per_m3_K": 2.82, "heat_carriers": {"median_free_path_nm": 32, "median_speed_km_per_s": 2.6, "median_lifetime_ps": 12, "percent_of_heat_capacity_that_carries_half_the_heat": 1.5}, "frequency_below_which_heat_is_carried_cm-1": {"50%": 65, "90%": 195}, "percent_of_heat_by_frequency_cm-1": {"0 to 50": 34, "50 to 100": 43, "100 to 150": 10, "150 to 200": 4, "200 to 250": 4, "250 to 300": 2, "over 300": 3}, "percent_of_heat_by_branch": {"1": 29, "2": 20, "3": 22, "4": 6, "5": 6, "6": 3, "7 to 48": 15}, "modes_that_carry_the_most_heat": [{"branch": 3, "at": "q = (1/9, 0, 0)", "equivalent_wavevectors": 6, "frequency_cm-1": 36, "speed_km_per_s": 4.0, "lifetime_ps": 35, "percent_of_heat": 4.8}, {"branch": 1, "at": "q = (1/9, 0, 1/5)", "equivalent_wavevectors": 12, "frequency_cm-1": 28, "speed_km_per_s": 2.5, "lifetime_ps": 56, "percent_of_heat": 4.8}, {"branch": 1, "at": "q = (1/9, 0, 0)", "equivalent_wavevectors": 6, "frequency_cm-1": 22, "speed_km_per_s": 2.5, "lifetime_ps": 84, "percent_of_heat": 4.5}, {"branch": 3, "at": "q = (1/9, 0, 1/5)", "equivalent_wavevectors": 12, "frequency_cm-1": 56, "speed_km_per_s": 4.7, "lifetime_ps": 13, "percent_of_heat": 4.2}, {"branch": 2, "at": "q = (1/9, 0, 1/5)", "equivalent_wavevectors": 12, "frequency_cm-1": 33, "speed_km_per_s": 3.0, "lifetime_ps": 23, "percent_of_heat": 3.1}, {"branch": 3, "at": "q = (0, 0, 1/5)", "equivalent_wavevectors": 2, "frequency_cm-1": 36, "speed_km_per_s": 4.9, "lifetime_ps": 45, "percent_of_heat": 2.7}, {"branch": 1, "at": "q = (1/9, 0, 2/5)", "equivalent_wavevectors": 12, "frequency_cm-1": 45, "speed_km_per_s": 3.0, "lifetime_ps": 21, "percent_of_heat": 2.1}, {"branch": 2, "at": "q = (1/9, 0, 0)", "equivalent_wavevectors": 6, "frequency_cm-1": 29, "speed_km_per_s": 3.2, "lifetime_ps": 22, "percent_of_heat": 2.0}], "heat_capacity_weighted_anharmonic_linewidth_percent_of_frequency": 1.7, "cubic_forces_at_classical_thermal_displacements_percent_of_harmonic": 16, "four_phonon_percent_of_heat_carrying_phonons_scattering": 7, "tunnelling_percent_of_conductivity": 6}, "structure": {"cell": {"a": 4.864, "c": 9.17}, "sites": [["Mg", "2c", "1/3", "2/3", 0.25], ["Pd", "2b", 0, 0, 0], ["F", "12i", 0.0121, 0.3259, 0.1217]], "relaxed_in": "r²SCAN", "starting_structure": "a calculated one from the Alexandria database"}, "ground_state": {"method": "r²SCAN", "program": "dft", "energy_above_hull_meV_per_atom": 8, "magnetic_order": "none"}, "notes_on_the_results": {"notes": ["The conductivity would be 7% higher without four-phonon scattering, and unchanged in the relaxation-time approximation.", "Our own correction for the longest sound waves, which phono3py's mesh samples poorly, gives 12% of the conductivity.", "The grains' walls are taken to scatter every phonon. The conductivity in grains includes 0.45 W/(m K) of tunnelling, which was calculated again with the walls' scattering added to the modes' widths. The values by axis within one grain include tunnelling.", "Tunnelling isn't calculated again for the mean values without four-phonon scattering and with one isotope of each element, but is held at 0.45 W/(m K).", "By the fitted force constants, the lowest optical mode at Γ is 101 cm⁻¹, moving the atoms mostly perpendicular to c, with 50% of its kinetic energy on Pd and 50% on F; and the lowest mode of the waves that double the cell, at A, is 59 cm⁻¹, moving the atoms mostly perpendicular to c, with 50% of its kinetic energy on F and 42% on Pd. A mode can be low because its atoms are heavy, so these shares needn't show which atom is held most loosely.", "A separate calculation of its harmonic spectrum, by frozen waves, found no imaginary mode at its own wavevectors.", "The remaining notes are on the crystal's structure and ground state.", "The crystal lies 8 meV per atom above another structure of this formula, a measured one (COD 1537398) in space group R-3."]}, "run_times": {"this_property": ["Drawing of randomly displaced supercells: 2 s on 4 vCPUs (Intel Xeon).", "r²SCAN single point, 72 runs: from 5 s (64 atoms, 6 k-points) to 66 s (64 atoms, 2×2×2 k-mesh) on 16 vCPUs, summing to 18 min.", "r²SCAN single point, 16 runs (48 atoms): from 15 s (6 k-points) to 69 s (2×2×2 k-mesh) on 4 vCPUs (Intel Xeon), summing to 9.4 min.", "r²SCAN DFPT permittivity and Born charges with their ground state (16 atoms, 108 k-points, further k-points of its own for the field's response): 24 s on 16 vCPUs (Intel Xeon).", "phono3py and FourPhonon, phonon Boltzmann transport with three-phonon scattering and randomly sampled four-phonon processes, after a fit of force constants to given forces (16 atoms, 405 three-phonon q-points): 3.0 min on 16 vCPUs (AMD EPYC).", "Together these used 6.2 vCPU-hours."]}}